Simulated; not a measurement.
{"formula": "RbTl2AsBr6", "space_group": "R-3", "property": "orbital make-up of the electronic states", "method": {"name": "r²SCAN+rVV10, with Löwdin's projections of the states", "program": "our DFT code", "known_error": "In our tests on 61 crystals, our DFT code and VASP agreed within 0.05 eV on a centre and 1 point on a share nine times in ten, but another choice of orbitals often changes a share by 10 to 60% of itself, and typically moves a centre by 0.1 eV, or by 0.3 for an early metal's d and 0.7 for a metal's p."}, "notes": ["Our DFT code projects the states on free atoms' orbitals, made orthogonal by Löwdin's method, and our own script averages over energy, so counts and shares are approximate.", "A shell's centre is the mean energy of the middle 80% of its filled states, over all its element's atoms, and its marks are the means around their 10% and 90% points. Its count includes its share of the bonds, so a formally empty shell has one too.", "Energies are from the valence-band top, and states are counted down to −17 eV. A shell may have gaps between its marks, so its centre is a mean and needn't be a level. Weight in a distant band can pull a mark far out, and the centre too.", "The shares of the highest filled and the lowest empty state are means over any states that are degenerate with them. Those within 0.3 eV can differ, since a flatter band nearby can outweigh that state.", "The rest of the states lies in shells that aren't named, such as most elements' outer s, or in no orbital, as between the atoms. Most metals' empty p shells aren't projected on, so their neighbours' counts and shares take in part of that weight.", "These states are calculated without spin–orbit coupling, which would split Br 4p, Rb 4p and Tl 6p.", "The remaining notes are on the crystal's structure and ground state.", "Without spin–orbit coupling, the gap in r²SCAN+rVV10 of a halide of Tl or Pb is typically about 10% too narrow.", "With spin–orbit coupling a gap in r²SCAN+rVV10 is usually too narrow, so it needn't be nearer the real one than the gap without."], "structure": {"cell": {"a": 8.417, "c": 17.457}, "sites": [["Rb", "3a", 0, 0, 0], ["Tl", "6c", 0, 0, 0.2692], ["As", "3b", 0, 0, 0.5], ["Br", "18f", 0.03, 0.2712, 0.5874]], "relaxed_in": "r²SCAN+rVV10", "starting_structure": "a calculated one from the Alexandria database"}, "values": {"filled_shells": {"Rb 4p": {"electrons_per_atom": 6.0, "centre_eV": -9.63, "lower_mark_eV": -9.8, "upper_mark_eV": -9.5}, "Tl 6s": {"electrons_per_atom": 2.0, "centre_eV": -3.47, "lower_mark_eV": -4.6, "upper_mark_eV": -0.5}, "Tl 6p": {"electrons_per_atom": 0.8, "centre_eV": null, "lower_mark_eV": null, "upper_mark_eV": -1.0}, "As 4s": {"electrons_per_atom": 2.0, "centre_eV": -9.26, "lower_mark_eV": -14.2, "upper_mark_eV": -0.3}, "As 4p": {"electrons_per_atom": 2.4, "centre_eV": null, "lower_mark_eV": null, "upper_mark_eV": -3.3}, "Br 4p": {"electrons_per_atom": 5.4, "centre_eV": -1.52, "lower_mark_eV": -3.8, "upper_mark_eV": -0.5}}, "shares_within_0.3_eV_of_the_valence_band_top_percent": {"Br 4p": 79, "As 4s": 13, "Tl 6s": 5, "Tl 6p": 1, "the rest": 1}, "shares_within_0.3_eV_of_the_conduction_band_bottom_percent": {"As 4p": 49, "Br 4p": 28, "Tl 6p": 10, "the rest": 13}, "shares_of_the_highest_filled_state_percent": {"Br 4p": 72, "As 4s": 14, "Tl 6s": 9, "Tl 6p": 4, "the rest": 1}, "shares_of_the_lowest_empty_state_percent": {"As 4p": 47, "Br 4p": 23, "Tl 6p": 9, "the rest": 20}}, "ground_state": {"method": "r²SCAN+rVV10", "program": "our DFT code", "energy_above_hull_meV_per_atom": 69, "magnetic_order": "none"}, "notes_on_the_results": {"notes": ["Part of Tl 6p lies far down, among the s bands, which pull its lower mark down to −14.2 eV, and can pull its centre too, which comes out at −3.78 eV, so neither is given as a value.", "Part of As 4p lies far down, among the s bands, which pull its lower mark down to −12.0 eV, and can pull its centre too, which comes out at −4.36 eV, so neither is given as a value.", "The highest energy at which Rb 4p holds most of the states is −9.40 eV, and the next band begins 4.65 eV above that.", "The remaining notes are on the crystal's structure and ground state.", "The crystal's relaxation began in space group R3 with 10 atoms in the primitive cell, and ended within 0.03 Å of the higher symmetry of space group R-3."]}, "run_times": {"this_property": ["Our DFT code, r²SCAN+rVV10 single point with density of states (10 atoms, 4×4×4 k-mesh, 9×9×9 k-mesh for the density of states): 61 s on 16 vCPUs (Intel Xeon)."]}}